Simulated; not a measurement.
{"formula": "Zr4GaSnN2", "space_group": "P-6m2", "property": "relaxed structure and formation energy", "method": {"name": "r²SCAN", "program": "dft", "known_error": "On compounds other than oxides and halides in our tests, it missed measured formation enthalpies by 0.06 eV per atom and volumes by 1.6% on average. Its competing phases and elements may have used any of our builds. Put on one zero, their energies agreed within 0.13 meV per atom in nine of ten, but about one magnetic run in fifty ended in another state."}, "notes": ["A learned potential took the relaxation's first steps, and DFT finished it. No distortion of lower symmetry was looked for, except any that an order of spins or orbitals brings, so the crystal may be unstable against one.", "The values with spin–orbit coupling rest on a further run, with no atom moved. All the others leave it out.", "The hull is built from a list of measured and predicted phases of these elements, in the same method. Most of those were relaxed by a learned potential and then loosely by DFT, which in a few left the potential's cell as it was.", "In our tests the cohesive energies of 22 transition metals missed by 0.4 eV per atom on average, and a compound carries its elements' errors in proportion.", "The states at the Fermi level are averaged over about 0.1 eV.", "A label such as Zr1 counts that element's sites, in the structure's order.", "Our list of phases has no other structure of this formula, so none was compared."], "values": {"formation_energy_eV_per_atom": -1.239, "energy_above_hull_meV_per_atom": 90, "cohesive_energy_eV_per_atom": 6.04, "band_gap_eV": 0.0, "states_at_fermi_level_per_eV_per_atom": 0.41, "unenhanced_sommerfeld_coefficient_mJ_per_K2_per_mol_of_atoms": 0.98, "density_g_per_cm3": 7.23, "volume_Å3_per_atom": 16.69, "magnetic_order": "none", "formation_energy_with_spin_orbit_eV_per_atom": -1.239, "band_gap_with_spin_orbit_eV": 0.0, "states_at_fermi_level_with_spin_orbit_per_eV_per_atom": 0.42, "dimensions_of_bonding": 3, "is_polar": false, "nearest_neighbours_Å": {"Zr–N": 2.26, "Zr–Ga": 2.92, "Zr–Sn": 3.06}, "neighbours": {"Zr1": "3 N at 2.29 Å, 3 Sn at 3.06 Å and 9 Zr (3 at 3.16 and 6 at 3.28 Å)", "Zr2": "3 N at 2.26 Å, 3 Ga at 2.92 Å and 9 Zr (3 at 3.16 and 6 at 3.28 Å)", "Ga": "6 Zr at 2.92 Å and 6 Ga at 3.28 Å [anticuboctahedron]", "Sn": "6 Zr at 3.06 Å and 6 Sn at 3.28 Å [anticuboctahedron]", "N": "6 Zr (3 at 2.26 and 3 at 2.29 Å) [NZr₆ octahedron]"}, "lowest_mixture_of_other_formulas": [{"formula": "ZrN", "space_group": "P6_3/mmc", "share_of_atoms": 0.5, "formation_energy_eV_per_atom": -1.953, "structure_is_from": "our own calculations"}, {"formula": "Zr5GaSn3", "space_group": "P6_3/mcm", "share_of_atoms": 0.375, "formation_energy_eV_per_atom": -0.725, "structure_is_from": "the Materials Project"}, {"formula": "ZrGa2", "space_group": "Imma", "share_of_atoms": 0.125, "formation_energy_eV_per_atom": -0.642, "structure_is_from": "our own calculations"}], "energy_above_that_mixture_meV_per_atom": 90}, "structure": {"cell": {"a": 3.284, "c": 14.301}, "sites": [["Zr", "2g", 0, 0, 0.3319], ["Zr", "2h", "1/3", "2/3", 0.1553], ["Ga", "1a", 0, 0, 0], ["Sn", "1d", "1/3", "2/3", 0.5], ["N", "2i", "2/3", "1/3", 0.2418]], "relaxed_in": "r²SCAN", "before_relaxation": {"source": "a calculated one from the Open Quantum Materials Database", "space_group": "P-6m2", "cell": {"a": 3.287, "c": 14.396}, "sites": [["Zr", "2g", 0, 0, 0.3327], ["Zr", "2h", "1/3", "2/3", 0.1559], ["Ga", "1a", 0, 0, 0], ["Sn", "1d", "1/3", "2/3", 0.5], ["N", "2i", "2/3", "1/3", 0.2429]]}}, "notes_on_the_results": {"notes": ["Through its 3 N, each Zr shares edges with 3 Zr, and corners with 9 Zr (Zr–N–Zr 91 to 179°). That count leaves out Ga and Sn.", "The formation energy is relative to ω-Zr (lower in r²SCAN than its usual form), α-Ga, grey Sn and N₂ molecules.", "The ZrN in the mixture lies 16 meV per atom below a measured form, which is in space group Fm-3m (COD 1538058).", "The ZrGa₂ in the mixture lies 26 meV per atom below a measured form, which is in space group Cmmm (COD 1522709).", "No lower state came from starting with parallel spins."]}, "run_times": {"relaxation_and_ground_state": ["The learned potential PET-MAD, first guess at the structure, which DFT may not use (8 atoms): 15 s on 4 vCPUs (AMD EPYC).", "r²SCAN single point, 5 runs (8 atoms): from 10 s (98 k-points, spin-polarised) to 24 s (900 k-points) on 4 vCPUs, summing to 80 s.", "r²SCAN relaxation (8 atoms, 363 k-points, 6 steps): 18 s on 4 vCPUs (AMD EPYC).", "r²SCAN relaxation (8 atoms, 900 k-points, 5 steps): 14 s on 16 vCPUs (Intel Xeon).", "r²SCAN single point with band energies (8 atoms, 432 k-points, bands at 150 k-points): 18 s on 4 vCPUs (AMD EPYC).", "r²SCAN single point with density of states (8 atoms, 162 k-points, 1,296-point k-mesh for the density of states): 24 s on 4 vCPUs (AMD EPYC).", "r²SCAN+SOC single point with density of states (8 atoms, 162 k-points, 1,296-point k-mesh for the density of states): 12 s on 16 vCPUs (AMD EPYC).", "Together these used 17 vCPU-minutes."]}}